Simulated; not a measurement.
{"formula": "ZrNCl", "space_group": "R-3m", "property": "band gap", "method": {"name": "HSE06, without phonons or spin–orbit coupling, but for the values that name the coupling", "program": "dft", "known_error": "In our tests on 150 semiconductors to which it gave 1 to 4 eV, HSE06 missed the measured gap by 0.3 eV on average, and was up to about 1 eV too narrow in ionic ones."}, "notes": ["HSE06's band edges were sought on its k-mesh, at points where the ground state's bands lie at or near their edges, and where its own levels pointed to a narrower gap. So a place that symmetry doesn't fix is usually taken from those bands, and is only rough.", "Coordinates of k are in the reciprocal axes of the conventional cell."], "caution": "The crystal's structure or ground state is in some doubt; see the notes after the results.", "structure": {"cell": {"a": 3.605, "c": 27.67}, "sites": [["Zr", "6c", 0, 0, 0.1193], ["N", "6c", 0, 0, 0.1976], ["Cl", "6c", 0, 0, 0.3876]], "relaxed_in": "r²SCAN+rVV10", "starting_structure": "a measured one from the Crystallography Open Database"}, "values": {"band_gap_eV": 2.73, "gap_type": "indirect", "valence_top_at": "Γ", "conduction_bottom_at": "near k = (0.33, 0.33, 0)", "least_direct_gap_eV": 3.18, "least_direct_gap_at": "near k = (0.33, 0.33, 0)", "band_gap_with_spin_orbit_eV": 2.73}, "measured": ["The measured least direct gap is 3.4 eV, at an unstated temperature, by optical absorption (quoted by arXiv:1602.05076, 2016).", "A measured gap includes the effects of vibrations and of spin–orbit coupling, which usually narrow it, and an optical one is lower again by the exciton's binding. Where the gap is indirect, a value that isn't said to be direct or indirect may be the lowest direct gap.", "Measured: band gap 3.0 eV.", "Measured: band gap 2.5 eV."], "ground_state": {"method": "r²SCAN+rVV10", "program": "dft", "energy_above_hull_meV_per_atom": 0, "band_gap_eV": 2.04, "magnetic_order": "none"}, "notes_on_the_results": {"notes": ["Spin–orbit coupling doesn't change the gap in r²SCAN on this structure, and so is taken not to change HSE06's.", "The remaining notes are on the crystal's structure and ground state.", "Learned potentials relaxed some other structures of this formula and put them higher, and DFT didn't calculate them, so one may still be lower."]}, "run_times": {"this_property": ["HSE06 single point with band energies (6 atoms, 100 k-points, bands at 2 k-points): 14 s on 16 vCPUs (Intel Xeon).", "r²SCAN single point, 2 runs (6 atoms): 5 s (100 k-points) and 5 s (432 k-points) on 4 vCPUs (AMD EPYC).", "r²SCAN single point with band energies, 2 runs (6 atoms, 100 k-points): 5 s (bands at 12 k-points) and 9 s (bands at 89 k-points) on 4 vCPUs (AMD EPYC).", "r²SCAN+SOC single point with band energies (6 atoms, 100 k-points, with a search for the band edges over many further k-points): 6 s on 16 vCPUs (AMD EPYC).", "Together these used 6.9 vCPU-minutes.", "Of these, the runs added for a study of the band edges with spin–orbit coupling (methods run: r²SCAN, r²SCAN+SOC) used 3.2 vCPU-minutes.", "A calculation may also rest on runs that weren't added for it."]}}